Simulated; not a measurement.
{"formula": "Ba5Sr4Ca3", "space_group": "P-1", "property": "Bader charges", "method": {"name": "r²SCAN, with Bader's analysis of the density", "program": "our DFT code", "known_error": "In our tests on over 100 crystals, our DFT code's and VASP's mean charges of an element differed by 0.01 e in the median, and by about 0.3 e at most, in perchlorates, where our DFT code's match a calculation with all the electrons."}, "notes": ["Sites are numbered by element in the order of the structure's list, and are given only where an element's atoms differ by 0.05 e or more.", "A Bader charge is not an oxidation state: in a salt it's usually smaller, and in an alloy it also counts how the atoms share the space.", "Our own script averages the atoms' charges, and gives any maximum of the density on a bond between two like atoms of a non-metal or metalloid to those atoms."], "caution": "Some of these results are doubtful; see the notes after them.", "structure": {"cell": {"a": 8.088, "b": 8.44, "c": 10.739, "alpha": 103.56, "beta": 97.22, "gamma": 100.83}, "sites": [["Ba", "1a", 0, 0, 0], ["Ba", "2i", 0.3094, 0.5064, 0.3416], ["Ba", "2i", 0.4868, 0.7476, 0.9974], ["Sr", "2i", 0.1582, 0.278, 0.671], ["Sr", "2i", 0.3279, 1.0118, 0.3458], ["Ca", "1c", 0, 0.5, 0], ["Ca", "2i", 0.1734, 0.7871, 0.6684]], "relaxed_in": "r²SCAN", "starting_structure": "a calculated one from the Alexandria database"}, "values": {"mean_charges_e": null}, "ground_state": {"method": "r²SCAN", "program": "our DFT code", "energy_above_hull_meV_per_atom": 20, "magnetic_order": "ferromagnetic", "kind_of_order_is_decided_in_this_method": false}, "notes_on_the_results": {"notes": ["A run for this analysis departs from the ground state's: a moment differs by 1.06 μB. So one of the two isn't converged, or they are in different states. For that reason its figures, which follow, don't count as the crystal's values.", "Bader charges, in e, as each element's mean: Ba +0.42, Sr +0.27 and Ca −1.05.", "Where an element's atoms differ, their charges by site are: Ba1 +0.40, Ba2 +0.45, Ba3 +0.38, Sr1 +0.38 and Sr2 +0.16.", "The atoms' regions have mean volumes, in Å³, of: Ba 52.4, Sr 50.5 and Ca 75.0.", "The remaining notes are on the crystal's structure and ground state.", "Another structure of this formula, one from Alexandria in space group P-1 too, with much the same sites, lies 14 meV per atom below the crystal.", "The magnetic order is undecided, since a rougher run with opposed spins, which are slight within the atomic spheres, ended near or below parallel spins and wasn't followed up. DFT often gives a metal weak moments that the real one lacks, so this one's may not be real."]}, "run_times": {"this_property": ["Our DFT code, r²SCAN single point with Bader charges, 2 runs (12 atoms, 144 k-points, spin-polarised): 9.3 to 80 min each on 16 vCPUs (AMD EPYC)."]}}